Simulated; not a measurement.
{"material": "amorphous SiO₂/largely crystalline HfO₂ with an oxide layer of 50% Al and 50% Ca, at 3.6×10¹⁴ cations/cm²", "family": "thinner and thicker dipole layers between amorphous silica and largely crystalline hafnia", "design": {"dopant": "Al", "codopant": "Ca", "share": 50, "cations": 4}, "added_cations_1e14_per_cm2": {"Al": 1.81, "Ca": 1.81}, "method": "Learned potentials made this structure. NEP89 quenched the two films, and PET-MAD relaxed them, and then, with every mass set to 25 u, melted the middle of the stack at 5000 K, held it at 3200 K for 4.5 ps, cooled it to 1400 K in 9 ps and then to 100 K, and relaxed it. r²SCAN at 500 eV (PAW, Γ point, dipole correction) then relaxed it for up to 12 steps, towards 0.12 eV/Å. Atoms tagged 0 stayed where the potentials put them, and those tagged 2 moved as one body. The undoped stacks' and crystalline oxides' values were calculated beforehand in the DFT code, with the same PAW files. A threshold shift is the vacuum step of a blank, which is the same stack with a layer of HfO₂, less this stack's. The blank's layer has as many cations as this one. What HSE06 adds to the blank is taken from a blank with eight. No cell was tested for whether bonds still join the silica to the hafnia.", "check_against_measurements": "At this dose the method failed its check. With La, Al and Y, mean shifts from the blank were 0.165 V off, where predicting no shift gives 0.166, though the three came out in the measured order. From the stack with no layer, which wasn't the check's zero, they were 0.05 V off. The measured values were interpolated or scaled from other doses, and the other elements and quantities are unchecked at this one. Measured with Al alone, in other stacks: +40 mV for each 10¹⁴/cm² (Suarez-Segovia et al., IEEE Electron Device Letters), and +0.12 V for 0.56 nm of its oxide (Zheng et al., IEEE Transactions on Electron Devices, 2022). No measured shift was compared for Ca.", "limits": "There is no silicon channel, gate metal or fixed charge, and the layer was put at the interface by hand. The potentials have no explicit long-range electrostatics. PET-MAD's energies favour large dipoles more than r²SCAN's do, so it probably exaggerates differences between layers. The slab's free faces can set its gap. The melt's height is fixed by an assumed volume for each oxide, which the added thickness mostly repeats.", "note": "This is one small glass. Its step scatters from glass to glass by 0.6 to 1.2 V, depending on the layer, so only the mean of many is a prediction. A state's shares are as the DFT code divides it among the atoms, and another division would give other shares.", "zero_of_the_shifts": "The blank only adds HfO₂ to HfO₂, which should shift nothing, yet its vacuum step lies 0.21 ± 0.05 V from that of the stack with no layer, for an unknown cause. So the zero of these shifts is unsure by about that much, and those from the blank were mostly more negative than the measured ones.", "threshold_shift_of_all_cells_V": {"mean": -0.305, "standard_error": 0.076, "cells": 128, "mean_from_the_stack_with_no_layer": -0.091}, "r2SCAN": {"vacuum_step_hafnia_less_silica_eV": -0.704, "slab_gap_eV": 4.45, "highest_filled_state_shares": {"O": 0.93, "Si": 0.0, "Hf": 0.06, "Ca": 0.01, "Al": 0.0}, "lowest_empty_state_shares": {"O": 0.39, "Si": 0.0, "Hf": 0.61, "Ca": 0.0, "Al": 0.0}, "threshold_shift_V": -0.651, "largest_force_left_eV_per_angstrom": 0.112, "dopants": {"Al": {"effective_coordination_number": 3.91, "oxygen_bond_angstrom": 1.752, "share_of_its_oxygens_on_Si": 0.62, "share_of_its_oxygens_on_Hf": 0.62}, "Ca": {"effective_coordination_number": 5.84, "oxygen_bond_angstrom": 2.413, "share_of_its_oxygens_on_Si": 0.31, "share_of_its_oxygens_on_Hf": 0.92}}, "Si_O_Si_bridges": 38, "oxygens_on_one_Si": 19, "O_O_bonds": 0}, "structure_from_the_learned_potentials": {"cell_angstrom": [10.5, 10.5, 28.0], "elements": "O O O O O O Si Si O Si Si O Si Si O O O Si O O O O O Si O Si O O O O O O Si O O Si Si Si O Si O O O O Si O O O Si O O Si Si Si O Si O O O Si O Si O O O Si O O O Si O O O Hf O Hf O O Hf O O O O O Hf Hf O O O O O O Hf O Hf O O O O Hf O O O O O O Hf Hf Hf Hf O O Hf O O O Hf Hf O O O Hf O O O Hf Hf Hf O Hf O O O Hf Hf O O Hf O O O O O Hf Ca O O Ca O Al O Al O", "tags": "010010110101110000001111100001100101110110010101000011100010001111111111211221122212122212112112111122211112121122222122212122222121121112112111111111111", "positions_angstrom": [[6.141, 8.973, 7.617], [7.942, 3.44, 11.032], [9.391, 1.949, 9.377], [10.166, 5.298, 6.571], [1.05, 7.683, 10.123], [6.963, 2.756, 8.729], [8.333, 3.189, 9.488], [9.696, 0.577, 10.303], [1.742, 6.793, 5.799], [4.485, 9.016, 10.874], [8.683, 5.002, 7.177], [8.473, 0.137, 11.346], [7.125, 7.642, 14.477], [5.134, 2.039, 15.408], [5.403, 3.307, 6.771], [3.148, 7.397, 7.975], [1.824, 9.548, 8.3], [3.17, 6.574, 6.571], [3.683, 3.306, 8.749], [4.172, 9.455, 9.366], [5.784, 9.957, 11.261], [7.388, 7.812, 12.853], [9.292, 6.963, 11.127], [3.511, 3.449, 10.363], [4.836, 7.401, 10.686], [0.199, 6.823, 6.321], [8.494, 9.266, 6.893], [4.538, 7.1, 5.842], [6.724, 8.22, 5.321], [4.29, 2.315, 11.266], [3.599, 3.838, 13.324], [7.877, 6.436, 6.955], [0.592, 8.653, 8.887], [1.948, 3.373, 10.637], [10.077, 9.801, 9.37], [7.245, 9.89, 10.577], [0.337, 7.25, 11.523], [1.469, 0.325, 15.602], [7.638, 0.006, 9.131], [7.767, 7.256, 11.409], [10.336, 10.267, 19.125], [3.407, 5.007, 6.822], [8.854, 4.558, 8.75], [0.321, 4.911, 14.646], [5.357, 8.448, 6.26], [8.675, 5.112, 12.939], [4.016, 9.436, 6.602], [4.862, 1.535, 13.876], [8.147, 7.855, 6.111], [7.968, 3.675, 6.491], [6.979, 1.038, 6.784], [7.304, 10.127, 7.604], [3.858, 2.337, 12.854], [5.226, 5.91, 10.211], [6.199, 8.836, 15.103], [4.506, 4.257, 7.738], [0.11, 7.644, 7.723], [5.345, 5.358, 8.651], [7.387, 8.304, 10.273], [3.329, 9.028, 8.05], [9.567, 7.525, 5.343], [6.842, 2.643, 7.119], [6.842, 5.842, 11.026], [6.123, 4.204, 12.933], [3.292, 9.303, 11.915], [7.414, 4.494, 12.124], [4.183, 4.884, 10.83], [2.711, 10.221, 14.697], [0.723, 5.851, 12.252], [10.306, 4.784, 13.114], [0.557, 8.481, 12.525], [0.482, 0.811, 11.315], [10.297, 3.539, 22.677], [4.909, 4.834, 14.542], [4.983, 8.709, 17.615], [10.295, 10.229, 21.151], [5.046, 9.111, 20.864], [10.449, 3.276, 12.633], [4.997, 6.84, 18.452], [5.045, 6.389, 20.665], [5.046, 3.859, 20.855], [6.793, 3.54, 22.674], [1.728, 5.029, 16.945], [8.545, 9.114, 20.859], [4.833, 1.087, 18.567], [6.795, 4.978, 21.145], [10.298, 6.345, 22.617], [10.293, 1.096, 22.628], [8.702, 10.081, 16.999], [1.544, 9.109, 20.86], [10.308, 5.199, 19.056], [3.319, 5.228, 19.099], [1.544, 7.637, 22.248], [5.336, 3.008, 18.212], [3.502, 3.933, 17.562], [8.546, 3.864, 20.862], [7.156, 7.686, 18.039], [6.322, 6.271, 14.664], [8.071, 2.502, 17.447], [6.738, 9.362, 16.979], [5.053, 1.138, 20.667], [8.545, 6.392, 20.662], [3.292, 8.785, 22.679], [1.163, 7.52, 15.508], [3.355, 6.08, 14.86], [3.28, 10.404, 19.06], [1.702, 10.038, 12.888], [1.545, 2.39, 22.253], [8.632, 6.355, 18.505], [5.045, 7.638, 22.251], [3.058, 7.381, 17.955], [10.423, 2.194, 18.474], [10.297, 4.976, 21.145], [3.296, 6.343, 22.62], [1.55, 6.386, 20.662], [10.294, 8.786, 22.675], [3.295, 10.223, 21.15], [10.16, 8.665, 16.118], [6.794, 6.346, 22.619], [6.796, 8.787, 22.677], [8.546, 1.144, 20.668], [1.446, 0.897, 18.454], [1.547, 3.857, 20.858], [8.497, 5.172, 16.936], [3.296, 3.537, 22.676], [3.296, 4.975, 21.146], [8.544, 7.642, 22.247], [5.047, 2.392, 22.25], [3.298, 1.095, 22.62], [8.779, 0.99, 18.527], [1.541, 1.137, 20.67], [5.053, 5.377, 16.989], [6.832, 5.254, 19.019], [6.796, 10.23, 21.152], [6.865, 4.033, 17.281], [6.728, 0.151, 18.849], [1.394, 1.756, 16.294], [8.546, 2.391, 22.254], [5.355, 0.826, 16.485], [2.99, 2.287, 18.476], [6.8, 1.097, 22.628], [6.27, 3.247, 15.432], [10.275, 7.526, 17.868], [1.453, 6.413, 18.516], [3.481, 8.33, 15.865], [2.358, 1.581, 12.813], [0.26, 10.274, 14.631], [10.244, 3.601, 16.75], [1.341, 9.86, 16.939], [1.134, 2.412, 11.785], [8.552, 7.843, 15.259], [1.667, 5.865, 15.284], [3.905, 3.087, 15.763]]}, "structure_after_r2SCAN": {"cell_angstrom": [10.5, 10.5, 28.0], "elements": "O O O O O O Si Si O Si Si O Si Si O O O Si O O O O O Si O Si O O O O O O Si O O Si Si Si O Si O O O O Si O O O Si O O Si Si Si O Si O O O Si O Si O O O Si O O O Si O O O Hf O Hf O O Hf O O O O O Hf Hf O O O O O O Hf O Hf O O O O Hf O O O O O O Hf Hf Hf Hf O O Hf O O O Hf Hf O O O Hf O O O Hf Hf Hf O Hf O O O Hf Hf O O Hf O O O O O Hf Ca O O Ca O Al O Al O", "tags": "010010110101110000001111100001100101110110010101000011100010001111111111211221122212122212112112111122211112121122222122212122222121121112112111111111111", "positions_angstrom": [[6.141, 8.973, 7.617], [7.946, 3.414, 11.017], [9.391, 1.949, 9.377], [10.166, 5.298, 6.571], [1.059, 7.656, 10.094], [6.963, 2.756, 8.729], [8.336, 3.184, 9.482], [9.68, 0.57, 10.299], [1.742, 6.793, 5.799], [4.481, 8.981, 10.867], [8.683, 5.002, 7.177], [8.466, 0.118, 11.341], [7.166, 7.491, 14.417], [5.132, 1.852, 15.334], [5.403, 3.307, 6.771], [3.148, 7.397, 7.975], [1.824, 9.548, 8.3], [3.17, 6.574, 6.571], [3.683, 3.306, 8.749], [4.172, 9.455, 9.366], [5.782, 9.915, 11.259], [7.409, 7.732, 12.8], [9.288, 6.886, 11.024], [3.517, 3.416, 10.362], [4.846, 7.374, 10.673], [0.199, 6.823, 6.321], [8.494, 9.266, 6.893], [4.538, 7.1, 5.842], [6.724, 8.22, 5.321], [4.302, 2.251, 11.214], [3.607, 3.718, 13.294], [7.877, 6.436, 6.955], [0.592, 8.653, 8.887], [1.956, 3.321, 10.631], [10.077, 9.801, 9.37], [7.242, 9.867, 10.576], [0.32, 7.181, 11.47], [1.462, 0.174, 15.555], [7.638, 0.006, 9.131], [7.775, 7.206, 11.347], [10.342, 10.05, 19.044], [3.407, 5.007, 6.822], [8.854, 4.558, 8.75], [0.342, 4.788, 14.58], [5.357, 8.448, 6.26], [8.678, 5.073, 12.913], [4.016, 9.436, 6.602], [4.874, 1.389, 13.788], [8.147, 7.855, 6.111], [7.968, 3.675, 6.491], [6.979, 1.038, 6.784], [7.304, 10.127, 7.604], [3.871, 2.226, 12.804], [5.222, 5.879, 10.216], [6.264, 8.694, 15.043], [4.506, 4.257, 7.738], [0.11, 7.644, 7.723], [5.345, 5.358, 8.651], [7.399, 8.288, 10.239], [3.329, 9.028, 8.05], [9.567, 7.525, 5.343], [6.842, 2.643, 7.119], [6.832, 5.799, 11.003], [6.124, 4.105, 12.893], [3.27, 9.231, 11.887], [7.413, 4.453, 12.111], [4.184, 4.85, 10.833], [2.705, 10.107, 14.633], [0.708, 5.778, 12.187], [10.302, 4.712, 13.062], [0.51, 8.409, 12.478], [0.474, 0.765, 11.299], [10.293, 3.317, 22.599], [4.922, 4.705, 14.522], [4.985, 8.488, 17.545], [10.291, 10.008, 21.074], [5.042, 8.889, 20.786], [10.417, 3.211, 12.551], [5.004, 6.612, 18.368], [5.041, 6.167, 20.587], [5.042, 3.638, 20.777], [6.79, 3.318, 22.597], [1.748, 4.842, 16.867], [8.541, 8.893, 20.781], [4.822, 0.888, 18.501], [6.791, 4.756, 21.067], [10.294, 6.124, 22.539], [10.289, 0.874, 22.551], [8.708, 9.866, 16.938], [1.541, 8.888, 20.782], [10.316, 4.979, 18.962], [3.325, 5.021, 19.019], [1.541, 7.415, 22.171], [5.327, 2.8, 18.137], [3.499, 3.716, 17.496], [8.542, 3.643, 20.785], [7.151, 7.454, 17.956], [6.345, 6.133, 14.599], [8.075, 2.287, 17.385], [6.743, 9.158, 16.942], [5.049, 0.917, 20.59], [8.542, 6.17, 20.584], [3.288, 8.564, 22.601], [1.181, 7.359, 15.454], [3.375, 5.956, 14.806], [3.275, 10.19, 18.977], [1.668, 9.964, 12.839], [1.542, 2.169, 22.176], [8.633, 6.138, 18.429], [5.041, 7.417, 22.174], [3.063, 7.156, 17.864], [10.413, 1.983, 18.434], [10.294, 4.754, 21.068], [3.292, 6.121, 22.543], [1.546, 6.165, 20.585], [10.29, 8.565, 22.598], [3.291, 10.002, 21.073], [10.166, 8.483, 16.071], [6.791, 6.124, 22.542], [6.792, 8.566, 22.6], [8.543, 0.922, 20.59], [1.45, 0.699, 18.404], [1.543, 3.636, 20.781], [8.491, 4.963, 16.863], [3.293, 3.315, 22.598], [3.292, 4.754, 21.068], [8.541, 7.42, 22.169], [5.043, 2.17, 22.172], [3.294, 0.873, 22.542], [8.781, 0.775, 18.465], [1.538, 0.916, 20.593], [5.061, 5.155, 16.885], [6.827, 5.034, 18.938], [6.792, 10.008, 21.075], [6.874, 3.81, 17.215], [6.724, -0.066, 18.773], [1.393, 1.6, 16.256], [8.542, 2.17, 22.176], [5.326, 0.63, 16.409], [2.995, 2.087, 18.435], [6.796, 0.875, 22.55], [6.271, 3.053, 15.368], [10.269, 7.318, 17.802], [1.458, 6.215, 18.45], [3.449, 8.2, 15.834], [2.366, 1.491, 12.759], [0.249, 10.146, 14.583], [10.255, 3.429, 16.744], [1.363, 9.681, 16.868], [1.144, 2.35, 11.766], [8.607, 7.63, 15.176], [1.696, 5.709, 15.231], [3.898, 2.889, 15.692]]}, "run_times": ["melt and quench of 2 cells with the learned potential PET-MAD, 64 runs (153 atoms): 3,004 to 7,152 s each on 4 vCPUs (AMD EPYC).", "r²SCAN relaxation, 128 runs (153 atoms): 80 to 699 s each on 16 vCPUs (AMD EPYC, Intel Xeon).", "HSE06 single point, 4 runs (153 atoms): 375 to 753 s each on 16 vCPUs (AMD EPYC, Intel Xeon)."]}